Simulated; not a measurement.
{"formula": "Ti5Sn2", "space_group": "C2/m", "property": "electric field gradients and quadrupole couplings", "method": {"name": "r²SCAN", "program": "dft", "known_error": "In our tests on 74 crystals, none a known magnet or with a U, 83 quadrupole couplings lay typically 10% from the measured ones, but small ones can be far off, and in four salts with nearly degenerate d orbitals Fe's Mössbauer splittings were mostly 1.6 to 3 times too large."}, "notes": ["The gradients are for atoms at rest. Vzz is the tensor's principal value of largest size. A coupling is the size of eQVzz/h, for the isotope's tabulated quadrupole moment Q (Stone, IAEA, INDC(NDS)-0833, 2021). A site's number counts its element's sites in the structure's order.", "Spin–orbit coupling is left out, which can move the gradients at and beside Sn. In our tests it moved some heavy elements' by next to nothing, and Bi's in Bi₂Se₃ by over half.", "The gradients are those of the magnetic state, whose order, uneven filling of the orbitals or slight distortion can give a site a gradient or an asymmetry that the structure's symmetry forbids. Where it makes a site's atoms differ, the largest is given. An NQR line leaves out the hyperfine field of that order, which would split it.", "The remaining notes are on the crystal's structure and ground state.", "r²SCAN can give a metal moments that are too large, or that the real one lacks, and can choose the wrong order."], "caution": "Some of these results are doubtful; see the notes after them.", "values": {"sites": {"Ti1": {"Vzz_1e21_V_per_m2": -7.01, "asymmetry": 0.11, "Vzz_axis": "at 40° to its shortest bond (to Ti)", "isotope": "49Ti", "quadrupole_coupling_size_MHz": 41.9, "highest_NQR_line_MHz": 8.97}, "Ti2": {"Vzz_1e21_V_per_m2": 1.5, "asymmetry": 0.96, "Vzz_axis": "at 44° to its shortest bond (to Ti)", "isotope": "49Ti", "quadrupole_coupling_size_MHz": 8.97, "highest_NQR_line_MHz": 1.73}, "Ti3": {"Vzz_1e21_V_per_m2": 2.53, "asymmetry": 0.41, "Vzz_axis": "at 81° to its shortest bond (to Ti)", "isotope": "49Ti", "quadrupole_coupling_size_MHz": 15.1, "highest_NQR_line_MHz": 3.18}, "Sn": {"Vzz_1e21_V_per_m2": 4.34, "asymmetry": 0.51}}}, "structure": {"cell": {"a": 9.786, "b": 3.758, "c": 6.989, "beta": 96.17}, "sites": [["Ti", "2a", 0, 0, 0], ["Ti", "4i", 0.1449, 0, 0.4251], ["Ti", "4i", 0.2921, 0, 0.8626], ["Sn", "4i", 0.4217, 0, 0.2772]], "relaxed_in": "r²SCAN", "starting_structure": "a calculated one from the Alexandria database"}, "ground_state": {"method": "r²SCAN", "program": "dft", "energy_above_hull_meV_per_atom": 32, "magnetic_order": "antiferromagnetic"}, "notes_on_the_results": {"notes": ["At Sn, a coarser mesh of k-points may change the gradient by up to a quarter, or by 0.04 × 10²¹ V/m² where it is small.", "Where the asymmetry is near 1, Vzz's sign and axis say little.", "The remaining notes are on the crystal's structure and ground state.", "In its magnetic order, a distortion strains the crystal by up to 0.4% and shifts atoms by up to 0.02 Å, which is averaged out in the structure that is given."]}, "run_times": {"this_property": ["r²SCAN single point with electric field gradients, 2 runs (14 atoms, spin-polarised): 1.7 min (384 k-points) and 2.8 min (864 k-points) on 16 vCPUs (AMD EPYC)."]}}